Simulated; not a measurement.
{"formula": "AgNi3O2F6", "space_group": "P-3m1", "property": "orbital make-up of the electronic states", "method": {"name": "r²SCAN+U (U = 2.4 eV on Ni), with Löwdin's projections of the states", "program": "our DFT code", "known_error": "In our tests on eleven compounds of Cr to Ni, VASP's U, which acts on other orbitals than our DFT code's, gave the d states 1 to 9 points more of the valence edge, in one made the lowest empty state another band's, and moved the d states' centre up by up to 0.4 eV and the anion's p down by up to 0.6 in the five where those were compared, while another choice of orbitals often changes a share by 10 to 60% of itself."}, "notes": ["Our DFT code projects the states on free atoms' orbitals, made orthogonal by Löwdin's method, and our own script averages over energy, so counts and shares are approximate.", "A shell's centre is the mean energy of the middle 80% of its filled states, over all its element's atoms, and its marks are the means around their 10% and 90% points. Its count includes its share of the bonds, so a formally empty shell has one too.", "What a shell has below the lowest energy that is counted, as in the 2s bands of N, O and F, is left out, so its count can be short.", "Energies are from the Fermi level, and states are counted down to −12 eV. A shell may have gaps between its marks, so its centre is a mean and needn't be a level. Weight in a distant band can pull a mark far out, and the centre too.", "The U lowers the filled states of the shell that it acts on and raises the empty ones, so these figures depend on its size.", "Densities of states are of both spins, and are converged to about 5%, except beside narrow peaks and in dips. Those at the Fermi level are averaged over about 0.1 eV, so beside a steep edge they take in its tail.", "The rest of the states lies in shells that aren't named, such as most elements' outer s, or in no orbital, as between the atoms. Most metals' empty p shells aren't projected on, so their neighbours' counts and shares take in part of that weight.", "The remaining notes are on the crystal's structure and ground state.", "r²SCAN+U can choose the wrong magnetic order, or give one to a crystal that really has none."], "caution": "The crystal's structure or ground state is in some doubt; see the notes after the results.", "values": {"filled_shells": {"Ag 4d": {"electrons_per_atom": 9.6, "centre_eV": -1.74, "lower_mark_eV": -4.2, "upper_mark_eV": -0.6}, "Ni 3d": {"electrons_per_atom": 8.0, "centre_eV": -3.63, "lower_mark_eV": -6.3, "upper_mark_eV": -1.7}, "O 2p": {"electrons_per_atom": 4.8, "centre_eV": -3.47, "lower_mark_eV": -6.3, "upper_mark_eV": -1.3}, "F 2p": {"electrons_per_atom": 5.7, "centre_eV": -4.3, "lower_mark_eV": -6.2, "upper_mark_eV": -2.0}}, "states_at_the_fermi_level_per_eV_per_atom": 0.22, "mean_states_per_eV_per_atom_in_ranges_from_the_fermi_level": {"−1.5 to 0 eV": 0.49, "−0.3 to 0 eV": 0.29, "0 to 0.3 eV": 0.25, "0 to 1.5 eV": 0.17}, "shares_at_the_fermi_level_percent": {"Ag 4d": 39, "F 2p": 25, "Ni 3d": 17, "O 2p": 17, "the rest": 2}, "states_at_the_fermi_level_per_eV_per_atom_of_its_element": {"Ag 4d": 1.03, "Ni 3d": 0.15, "O 2p": 0.22, "F 2p": 0.11}}, "structure": {"cell": {"a": 5.772, "c": 5.188}, "sites": [["Ag", "1a", 0, 0, 0], ["Ni", "3f", 0.5, 0, 0.5], ["O", "2d", "1/3", "2/3", 0.3349], ["F", "6i", 0.1727, 0.8273, 0.7122]], "relaxed_in": "r²SCAN+U (U = 2.4 eV on Ni)", "starting_structure": "a calculated one, made by putting other elements into a structure from the Materials Project or the Crystallography Open Database and relaxing it with the learned potential PET-OMat"}, "ground_state": {"method": "r²SCAN+U", "program": "our DFT code", "energy_above_hull_meV_per_atom": 218, "magnetic_order": "ferrimagnetic"}, "notes_on_the_results": {"notes": ["Within 1.5 eV of the Fermi level the density of states, per eV and atom and averaged over about 0.1 eV, is highest (1.45) at −1.45 eV. It stays above half of that from −2.73 to −1.23 eV, which reaches beyond those 1.5 eV. Within 1.5 eV of the Fermi level it is lowest (0.000) at the upper end of that range.", "The remaining notes are on the crystal's structure and ground state.", "The electrons with a U may settle in several states, and this is the lowest that a search found in this cell.", "The crystal comes out as a metal with its U, which suits insulators: a U favours moments, and an order of charges or orbitals that would open a gap can be missed."]}, "run_times": {"this_property": ["Our DFT code, r²SCAN+U single point with density of states (12 atoms, 7×7×7 k-mesh, 13×13×13 k-mesh for the density of states, spin-polarised): 33 s on 16 vCPUs (AMD EPYC)."]}}